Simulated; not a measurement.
{"formula": "NiAu6Zn12", "space_group": "R-3m", "property": "orbital make-up of the electronic states", "method": {"name": "r²SCAN, with Löwdin's projections of the states", "program": "our DFT code", "known_error": "In our tests on 61 crystals, our DFT code and VASP agreed within 0.05 eV on a centre and 1 point on a share nine times in ten, but another choice of orbitals often changes a share by 10 to 60% of itself, and typically moves a centre by 0.1 eV, or by 0.3 for an early metal's d and 0.7 for a metal's p."}, "notes": ["Our DFT code projects the states on free atoms' orbitals, made orthogonal by Löwdin's method, and our own script averages over energy, so counts and shares are approximate.", "A shell's centre is the mean energy of the middle 80% of its filled states, over all its element's atoms, and its marks are the means around their 10% and 90% points. Its count includes its share of the bonds, so a formally empty shell has one too.", "In our tests against measurement (in arXiv:1505.05245 and arXiv:2007.11150), r²SCAN put the d states of Zn and Cd 1.6 to 3.2 eV too high.", "Energies are from the Fermi level, and states are counted down to −12 eV, or −17 for Zn 3d. A shell may have gaps between its marks, so its centre is a mean and needn't be a level. Weight in a distant band can pull a mark far out, and the centre too.", "Densities of states are of both spins, and are converged to about 5%, except beside narrow peaks and in dips. Those at the Fermi level are averaged over about 0.1 eV, so beside a steep edge they take in its tail.", "These states are calculated without spin–orbit coupling, which would split Au 5d."], "caution": "Some of these results are doubtful; see the notes after them.", "values": {"filled_shells": {"Ni 3d": {"electrons_per_atom": 9.1, "centre_eV": -1.84, "lower_mark_eV": -3.5, "upper_mark_eV": -0.9}, "Au 5d": {"electrons_per_atom": 9.8, "centre_eV": -5.02, "lower_mark_eV": -6.9, "upper_mark_eV": -3.6}, "Zn 3d": {"electrons_per_atom": 10.0, "centre_eV": -7.76, "lower_mark_eV": -8.3, "upper_mark_eV": -7.0}}, "states_at_the_fermi_level_per_eV_per_atom": 0.27, "mean_states_per_eV_per_atom_in_ranges_from_the_fermi_level": {"−1.5 to 0 eV": 0.35, "−0.3 to 0 eV": 0.23, "0 to 0.3 eV": 0.26, "0 to 1.5 eV": 0.27}, "shares_at_the_fermi_level_percent": {"Ni 3d": 13, "Au 5d": 7, "Zn 3d": 1, "the rest": 79}, "states_at_the_fermi_level_per_eV_per_atom_of_its_element": {"Ni 3d": 0.66, "Au 5d": 0.058, "Zn 3d": 0.005}}, "structure": {"cell": {"a": 9.991, "c": 10.383}, "sites": [["Ni", "3a", 0, 0, 0], ["Au", "18h", 0.1576, 0.8424, 0.0575], ["Zn", "18h", 0.0903, 0.9097, 0.8161], ["Zn", "18h", 0.0987, 0.9013, 0.3913]], "relaxed_in": "r²SCAN", "starting_structure": "a calculated one from the Alexandria database"}, "ground_state": {"method": "r²SCAN", "program": "our DFT code", "energy_above_hull_meV_per_atom": 73, "magnetic_order": "none"}, "notes_on_the_results": {"notes": ["Within 1.5 eV of the Fermi level the density of states, per eV and atom and averaged over about 0.1 eV, is highest (0.45) at the lower end of that range. Within 1.5 eV of the Fermi level it is lowest (0.22) at −0.20 eV.", "The rest of the states lies in shells that aren't named, such as most elements' outer s, or in no orbital, as between the atoms. At the Fermi level it is so large that the named shells are a poor description. Most metals' empty p shells aren't projected on, so their neighbours' counts and shares take in part of that weight."]}, "run_times": {"this_property": ["Our DFT code, r²SCAN single point with density of states (19 atoms, 6×6×6 k-mesh, 10×10×10 k-mesh for the density of states): 24 s on 16 vCPUs (AMD EPYC)."]}}